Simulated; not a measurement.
{"formula": "Sr2MgGa3Al4", "space_group": "P-4m2", "property": "Bader charges", "method": {"name": "r²SCAN, with Bader's analysis of the density", "program": "our DFT code", "known_error": "In our tests on over 100 crystals, our DFT code's and VASP's mean charges of an element differed by 0.01 e in the median, and by about 0.3 e at most, in perchlorates, where our DFT code's match a calculation with all the electrons."}, "notes": ["Sites are numbered by element in the order of the structure's list, and are given only where an element's atoms differ by 0.05 e or more.", "A Bader charge is not an oxidation state: in a salt it's usually smaller, and in an alloy it also counts how the atoms share the space.", "Our own script averages the atoms' charges, and gives any maximum of the density on a bond between two like atoms of a non-metal or metalloid to those atoms.", "Electrons between the atoms, as in an electride, count as an atom's unless the density has a maximum there."], "values": {"mean_charges_e": {"Sr": 1.33, "Mg": 1.42, "Ga": -1.72, "Al": 0.27}, "charges_of_unlike_sites_e": {"Ga1": -1.3, "Ga2": -1.93, "Al1": 0.87, "Al2": 0.86, "Al3": -0.32}, "mean_basin_volumes_Å3": {"Sr": 19.7, "Mg": 7.5, "Ga": 30.8, "Al": 20.0}}, "structure": {"cell": {"a": 4.404, "c": 11.295}, "sites": [["Sr", "2g", 0, 0.5, 0.2577], ["Mg", "1a", 0, 0, 0], ["Ga", "1b", 0.5, 0.5, 0], ["Ga", "2g", 0, 0.5, 0.6312], ["Al", "1c", 0.5, 0.5, 0.5], ["Al", "1d", 0, 0, 0.5], ["Al", "2g", 0, 0.5, 0.8581]], "relaxed_in": "r²SCAN", "starting_structure": "a calculated one from the Alexandria database"}, "ground_state": {"method": "r²SCAN", "program": "our DFT code", "energy_above_hull_meV_per_atom": 42, "magnetic_order": "none"}, "run_times": {"this_property": ["Our DFT code, r²SCAN single point with Bader charges (10 atoms, 384 k-points): 32 s on 4 vCPUs (AMD EPYC)."]}}